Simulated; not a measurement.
{"formula": "FeCo7", "space_group": "Cmmm", "property": "plasma frequency and Fermi velocity", "method": {"name": "r²SCAN", "program": "The DFT code and BoltzTraP2 26.3.1", "known_error": "In our tests on 28 metals, its plasma frequencies missed the measured ones by 13% in the median and were mostly too high, most of all in the magnets Fe and FeSn, at 1.7 and 2.6 times the measured."}, "notes": ["BoltzTraP2 interpolated the bands from 6802 irreducible k-points. The sums over the Fermi surface are at 300 K, without spin–orbit coupling. The plasma frequency is Drude's, unscreened. All electrons are taken to have one mean free path λ, which isn't calculated. Correlations that make electrons heavier are left out.", "These are the figures of the magnetic order that is given, and can change much with that order.", "The remaining notes are on the crystal's structure and ground state.", "r²SCAN puts the magnetic metals Cr, Fe and Co too low in energy beside many of their compounds, so one that has been made can seem unstable, most of all where that element is among its competing phases.", "r²SCAN can give a metal moments that are too large, or that the real one lacks, and can choose the wrong order."], "structure": {"cell": {"a": 4.971, "b": 9.956, "c": 3.539}, "sites": [["Fe", "2a", 0, 0, 0], ["Co", "2b", 0.5, 0, 0], ["Co", "4i", 0, 0.253, 0], ["Co", "8q", 0.2473, 0.3735, 0.5]], "relaxed_in": "r²SCAN", "starting_structure": "a calculated one from the Alexandria database"}, "values": {"plasma_frequency_eV": 6.94, "rms_fermi_velocity_1e5_m_per_s": 6.05, "resistivity_times_mean_free_path_1e-16_ohm_m2": 7.81, "lowest_plasma_frequency_eV": 6.76, "highest_plasma_frequency_eV": 7.28, "resistivity_times_mean_free_path_along_best_axis_1e-16_ohm_m2": 6.21, "resistivity_times_mean_free_path_along_worst_axis_1e-16_ohm_m2": 9.07, "spin_polarisation_of_current_percent": 59}, "ground_state": {"method": "r²SCAN", "program": "dft", "energy_above_hull_meV_per_atom": 44, "magnetic_order": "ferromagnetic"}, "notes_on_the_results": {"notes": ["The plasma frequency is 7.28 eV along c, 6.77 along b and 6.76 along a, with a root mean square of 6.94.", "The resistivity times λ is 6.21 × 10⁻¹⁶ Ω m² along c, 8.86 along a and 9.07 along b, with a harmonic mean of 7.81.", "The mean plasma frequency is 6.18 eV for the majority spin and 3.16 eV for the minority spin, which add in squares. In these sums the two spins have 0.13 and 0.42 states per eV and atom, with root-mean-square velocities of 11.2 and 3.14 × 10⁵ m/s. With one relaxation time, the current's spin polarisation is 59%, in favour of the majority spin."]}, "run_times": {"this_property": ["r²SCAN single point with band energies, 30 runs (8 atoms, 960 k-points, spin-polarised): from 15 s (bands at 150 k-points) to 33 s (bands at 432 k-points) on 16 vCPUs, summing to 13 min.", "BoltzTraP2, band interpolation and Boltzmann transport, 4 runs (8 atoms, 18 bands): from 31 s (381 irreducible k-points) to 78 s (2,590 irreducible k-points) on 4 vCPUs (Intel Xeon), summing to 3.2 min.", "BoltzTraP2, band interpolation and Boltzmann transport (8 atoms, 18 bands, 6,802 irreducible k-points): 3.0 min on 32 vCPUs (Intel Xeon).", "Together these used 5.2 vCPU-hours."]}}